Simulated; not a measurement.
{"formula": "LiH2As3O9", "space_group": "P2_1/c", "property": "orbital make-up of the electronic states", "method": {"name": "r²SCAN, with Löwdin's projections of the states", "program": "our DFT code", "known_error": "In our tests on 61 crystals, our DFT code and VASP agreed within 0.05 eV on a centre and 1 point on a share nine times in ten, but another choice of orbitals often changes a share by 10 to 60% of itself, and typically moves a centre by 0.1 eV, or by 0.3 for an early metal's d and 0.7 for a metal's p."}, "notes": ["Our DFT code projects the states on free atoms' orbitals, made orthogonal by Löwdin's method, and our own script averages over energy, so counts and shares are approximate.", "A shell's centre is the mean energy of the middle 80% of its filled states, over all its element's atoms, and its marks are the means around their 10% and 90% points. Its count includes its share of the bonds, so a formally empty shell has one too.", "What a shell has below the lowest energy that is counted, as in the 2s bands of N, O and F, is left out, so its count can be short.", "Energies are from the valence-band top, and states are counted down to −12 eV, or −17 for As 4s. A shell may have gaps between its marks, so its centre is a mean and needn't be a level. Weight in a distant band can pull a mark far out, and the centre too.", "The shares of the highest filled and the lowest empty state are means over any states that are degenerate with them. Those within 0.3 eV can differ, since a flatter band nearby can outweigh that state.", "The rest of the states lies in shells that aren't named, such as most elements' outer s, or in no orbital, as between the atoms. Most metals' empty p shells aren't projected on, so their neighbours' counts and shares take in part of that weight.", "The remaining notes are on the crystal's structure and ground state.", "The gap in r²SCAN is typically 20 to 30% too narrow, by our tests."], "values": {"filled_shells": {"H 1s": {"electrons_per_atom": 0.3, "centre_eV": -6.23, "lower_mark_eV": -9.0, "upper_mark_eV": -3.7}, "As 4s": {"electrons_per_atom": 0.6, "centre_eV": -9.07, "lower_mark_eV": -10.9, "upper_mark_eV": -5.7}, "As 4p": {"electrons_per_atom": 1.2, "centre_eV": -4.96, "lower_mark_eV": -7.7, "upper_mark_eV": -2.3}, "O 2p": {"electrons_per_atom": 4.9, "centre_eV": -2.37, "lower_mark_eV": -6.6, "upper_mark_eV": -0.3}}, "shares_within_0.3_eV_of_the_valence_band_top_percent": {"O 2p": 98, "As 4p": 1, "the rest": 1}, "shares_within_0.3_eV_of_the_conduction_band_bottom_percent": {"As 4s": 39, "O 2p": 30, "As 4p": 4, "H 1s": 3, "the rest": 25}, "shares_of_the_highest_filled_state_percent": {"O 2p": 99, "the rest": 1}, "shares_of_the_lowest_empty_state_percent": {"As 4s": 38, "O 2p": 27, "As 4p": 4, "H 1s": 3, "the rest": 28}}, "structure": {"cell": {"a": 9.69, "b": 8.612, "c": 10.15, "beta": 119.66}, "sites": [["Li", "4e", 0.122, 0.1058, 0.0045], ["H", "4e", 0.164, 0.2369, 0.786], ["H", "4e", 0.2432, 0.5794, 0.0368], ["As", "4e", 0.0963, 0.7408, 0.3611], ["As", "4e", 0.42, 0.6216, 0.4072], ["As", "4e", 0.4302, 0.1808, 0.7522], ["O", "4e", 0.0704, 0.6164, 0.4687], ["O", "4e", 0.0743, 0.2194, 0.8064], ["O", "4e", 0.1525, 0.5758, 0.9337], ["O", "4e", 0.2137, 0.6733, 0.2901], ["O", "4e", 0.2631, 0.2241, 0.1907], ["O", "4e", 0.375, 0.0602, 0.9708], ["O", "4e", 0.4065, 0.5194, 0.239], ["O", "4e", 0.4234, 0.7279, 0.5674], ["O", "4e", 0.4816, 0.7007, 0.8568]], "relaxed_in": "r²SCAN", "starting_structure": "a measured one from the Crystallography Open Database"}, "ground_state": {"method": "r²SCAN", "program": "our DFT code", "energy_above_hull_meV_per_atom": 3, "magnetic_order": "none"}, "run_times": {"this_property": ["Our DFT code, r²SCAN single point with density of states (60 atoms, 3×3×3 k-mesh, 7×7×7 k-mesh for the density of states): 2.7 min on 16 vCPUs (AMD EPYC)."]}}